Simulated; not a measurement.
{"formula": "Pd(BF4)F", "space_group": "P4/n", "property": "quasiparticle band gap", "method": {"name": "G₀W₀ from r²SCAN, without phonons or spin–orbit coupling", "program": "VASP 6.6.1", "known_error": "We have no test on such magnets, and in our tests on 16 magnetic insulators of 3d metals, G₀W₀ from r²SCAN missed the measured gap, mostly an optical one, by 0.35 eV on average and by 1.1 at worst, and was usually too narrow."}, "notes": ["Whether the gap is direct is judged in the zone of the magnetic cell, which is twice as large as the crystal's primitive cell and folds its bands.", "Spin–orbit coupling on Pd could move the gap by tenths of an eV or more, either way.", "Excitations within a partly filled d shell can absorb light far below this gap.", "VASP gives the quasiparticle levels, in the ground state's magnetic order, and our own scripts extrapolate them in k-points and basis and interpolate them between k-points.", "The remaining notes are on the crystal's structure and ground state.", "r²SCAN can choose the wrong magnetic order, or give one to a crystal that really has none."], "caution": "Some of these results are doubtful; see the notes after them.", "structure": {"origin_choice": 2, "cell": {"a": 6.504, "c": 4.145}, "sites": [["Pd", "2c", 0.25, 0.25, 0.183], ["B", "2a", 0.25, 0.75, 0], ["F", "2c", 0.25, 0.25, 0.6833], ["F", "8g", 0.0876, 0.6827, 0.8041]], "relaxed_in": "r²SCAN", "starting_structure": "a calculated one, made by putting other elements into a structure from the Materials Project or the Crystallography Open Database and relaxing it with the learned potential PET-OMat"}, "values": {"band_gap_eV": 4.04, "gap_type": "indirect, but nearly direct", "least_direct_gap_eV": 4.06, "numerical_error_eV": 0.19, "band_gap_with_spin_orbit_eV": null, "band_gap_in_r²SCAN_eV": 1.54, "quasiparticle_weight_at_valence_top": 0.72, "quasiparticle_weight_at_conduction_bottom": 0.67}, "ground_state": {"method": "r²SCAN", "program": "our DFT code", "energy_above_hull_meV_per_atom": 0, "band_gap_eV": 1.53, "magnetic_order": "antiferromagnetic"}, "notes_on_the_results": {"notes": ["Other k-points, in another valley or along a flat band, lie so near an edge in energy that whether the gap is direct is too close to tell.", "By their charge within the atoms' spheres, the states at the top are 56% Pd d and 32% F p, and those at the bottom 79% Pd d and 12% F p. In these runs r²SCAN's own gap is 1.54 eV, and these two states lie 1.57 eV apart in it. The electrons' permittivity ε∞, in the RPA on r²SCAN's orbitals, is 2.7 on the finest mesh. The quasiparticles' weights Z are 0.72 at the top and 0.67 at the bottom.", "Convergence: meshes of 2, 8 and 16 k-points, with the screening and the empty bands cut off at 100 eV, put the two edge states 4.01 eV apart. Extrapolating the mesh changes that by 0.00 eV, and extrapolating the basis by +0.04 eV. These steps are numerical, and only their sum is G₀W₀'s gap. The basis's effect was found on a coarse mesh, in the chemical cell with parallel spins, with cutoffs of up to 330 eV, and carried to these states by a fit on their orbitals. The gap's numerical error is about ±0.19 eV, mostly from the basis.", "With spin–orbit coupling and the spins along c, the gap is 4.01 eV. The shifts are those of like states in self-consistent r²SCAN+U, at the edges' k-points and others near them in energy. That run has a U of 4 eV, starts from the collinear filling of the d orbitals, and tries no other. These values with the coupling are unsure, since on Pd the coupling may be strong enough to reorder a shell or to bring another level to the gap, which such shifts would miss."]}, "run_times": {"this_property": ["VASP, G₀W₀@r²SCAN quasiparticle energies with their ground state, 2 runs (2 k-points, 100 eV screening cutoff, spin-polarised): 2.2 min (14 atoms, 448 bands) and 9.4 min (28 atoms, 912 bands) on 16 vCPUs.", "VASP, G₀W₀@r²SCAN quasiparticle energies with their ground state, 4 runs (spin-polarised): from 12 min (14 atoms, 2 k-points, 1,728 bands, 260 eV screening cutoff) to 2.2 h (28 atoms, 16 k-points, 896 bands, 100 eV screening cutoff) on 32 vCPUs (AMD EPYC), summing to 3.4 h.", "VASP, r²SCAN+U band energies with and without spin–orbit coupling, including ground states in r²SCAN and r²SCAN+U (28 atoms, 1 k-point, spin-polarised): 35 min on 16 vCPUs (AMD EPYC).", "Together these used 121 vCPU-hours."]}}